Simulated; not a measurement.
{"material": "amorphous AlPO₄ on 4H-SiC", "family": "amorphous insulators on GaN and silicon carbide", "design": {"channel": "4H-SiC", "host": "P", "guest": "Al", "share": 0.5, "nitrogen": 0}, "what": "one periodic stack of amorphous AlPO₄ and 4H-SiC(0001), with two interfaces", "formula": "Al18C120H24O84P18Si120", "method": "Quenched from the melt with the learned potential PET-MAD, and partly relaxed in r²SCAN with the channel's inner planes held. The barriers use this stack's line-up, HSE06 edges for the channel, and dielectric-dependent PBE0 edges for the vibrating glass. The channel is two mirrored halves, whose backs are capped with hydrogen and face each other across a gap.", "check_against_measurements": {"summary": "Barriers for holes were compared with 18 photoemission values from three groups, mostly of simple oxides on GaN. A change of insulator within one group's values was 0.63 eV off, against 1.03 eV for predicting no change, but among the metal oxides alone it was hardly better than predicting no change. Barriers for electrons failed the same check (1.6 eV off, no better than no change), and oxynitrides, the interface's own dipole and the other properties are unchecked.", "properties": {"barrier for holes": {"bar": "missed, with an error in a change of 0.63 eV, where 0.5 was allowed and predicting no change gives 1.03", "least_change_taken_as_resolved": "0.65 eV"}}, "failed": {"barrier for electrons": "an error in a change of 1.63 eV, against a bar of 0.50 and 1.60 for predicting no change"}}, "known_limit": "Against 12 measured cases on GaN and SiC, ten of this method's conduction edges were within about 0.8 eV, as often high as low. MgO's was about 3 eV too low, and that of an oxide of Al and Ti 1.5 eV too high. So a change in the barrier for electrons between insulators was no better than predicting none.", "caveats": ["By our own rule, a cell is partly crystallised if its cations' strongest Bragg peak is over half a perfect crystal's. Glassy ones have 0.15 to 0.4 of it, and some lie between.", "The hybrid's gaps of these glasses can miss those of real films by about 2 eV either way. Silica's is 9.9 eV against a measured 8.9 (Afanas'ev and Stesmans, 2000), and MgO's barriers on GaN are 2.3 eV for holes and 0.1 for electrons, against a measured 1.2 and 2.8 (Supardan and colleagues, 2019)."], "against_photoemission": "This very pair wasn't compared. In the check's Al₂O₃ on 4H-SiC, the insulator's conduction edge over the channel's valence edge is 0.82 eV below one group's measured value, and the barrier for holes is 0.71 eV above one group's measured value. In the check's Al₂Hf₂O₇ on 4H-SiC, the insulator's conduction edge over the channel's valence edge is 0.24 eV below one group's measured value, and the barrier for holes is 1.01 eV above one group's measured value. This design may miss by another amount.", "quench_ps": 13.8, "partly_crystallised": false, "strongest_bragg_peak_of_the_cations": 0.258, "barriers_ev": {"electrons": 3.817, "holes": 2.112}, "r2scan_gap_at_one_k_point_ev": 1.91, "largest_force_left_ev_angstrom": 0.044, "structure_from_learned_potential": {"lattice_angstrom": [[9.228, 5.328, 0.0], [-9.228, 5.328, 0.0], [0.0, 0.0, 46.292]], "sites_fractional": [["Si", 0.0011, 0.4971, 0.5898], ["Si", 0.1598, 0.8323, 0.5928], ["Si", 0.0039, 0.007, 0.5896], ["Si", 0.1643, 0.335, 0.5924], ["Si", 0.337, 0.683, 0.5941], ["Si", 0.3332, 0.175, 0.5929], ["Si", 0.5027, 0.5097, 0.5938], ["Si", 0.6835, 0.8387, 0.594], ["Si", 0.5064, 0.0059, 0.5916], ["Si", 0.6666, 0.3381, 0.5921], ["Si", 0.8358, 0.6653, 0.5893], ["Si", 0.8353, 0.1706, 0.5916], ["C", 0.1681, 0.6713, 0.5791], ["C", 0.3324, 0.0009, 0.5809], ["C", 0.1692, 0.1726, 0.5771], ["C", 0.3326, 0.5083, 0.5811], ["C", 0.5095, 0.838, 0.5802], ["C", 0.5008, 0.34, 0.5793], ["C", 0.671, 0.67, 0.5784], ["C", 0.8358, 0.0039, 0.5778], ["C", 0.6676, 0.1713, 0.5784], ["C", 0.8351, 0.5001, 0.5769], ["C", 0.0002, 0.8359, 0.5777], ["C", 0.0016, 0.3335, 0.5768], ["Si", 0.1675, 0.6677, 0.5377], ["Si", 0.3327, 0.0, 0.5384], ["Si", 0.1672, 0.1683, 0.5372], ["Si", 0.3329, 0.5017, 0.5387], ["Si", 0.5021, 0.8336, 0.5383], ["Si", 0.4999, 0.3348, 0.5382], ["Si", 0.6671, 0.6672, 0.5376], ["Si", 0.8331, 0.0003, 0.5374], ["Si", 0.6667, 0.1675, 0.5376], ["Si", 0.833, 0.4994, 0.5369], ["Si", 0.0003, 0.8337, 0.537], ["Si", 0.0003, 0.3328, 0.537], ["C", 0.1667, 0.5, 0.5241], ["C", 0.3333, 0.8333, 0.5241], ["C", 0.1667, 1.0, 0.5241], ["C", 0.3333, 0.3333, 0.5241], ["C", 0.5, 0.6667, 0.5241], ["C", 0.5, 0.1667, 0.5241], ["C", 0.6667, 0.5, 0.5241], ["C", 0.8333, 0.8333, 0.5241], ["C", 0.6667, 1.0, 0.5241], ["C", 0.8333, 0.3333, 0.5241], ["C", 0.0, 0.6667, 0.5241], ["C", 0.0, 0.1667, 0.5241], ["Si", 0.1667, 0.5, 0.4832], ["Si", 0.3333, 0.8333, 0.4832], ["Si", 0.1667, 1.0, 0.4832], ["Si", 0.3333, 0.3333, 0.4832], ["Si", 0.5, 0.6667, 0.4832], ["Si", 0.5, 0.1667, 0.4832], ["Si", 0.6667, 0.5, 0.4832], ["Si", 0.8333, 0.8333, 0.4832], ["Si", 0.6667, 1.0, 0.4832], ["Si", 0.8333, 0.3333, 0.4832], ["Si", 0.0, 0.6667, 0.4832], ["Si", 0.0, 0.1667, 0.4832], ["C", 0.1667, 0.6667, 0.4696], ["C", 0.3333, 0.0, 0.4696], ["C", 0.1667, 0.1667, 0.4696], ["C", 0.3333, 0.5, 0.4696], ["C", 0.5, 0.8333, 0.4696], ["C", 0.5, 0.3333, 0.4696], ["C", 0.6667, 0.6667, 0.4696], ["C", 0.8333, 0.0, 0.4696], ["C", 0.6667, 0.1667, 0.4696], ["C", 0.8333, 0.5, 0.4696], ["C", 0.0, 0.8333, 0.4696], ["C", 0.0, 0.3333, 0.4696], ["Si", 0.1667, 0.6667, 0.4288], ["Si", 0.3333, 0.0, 0.4288], ["Si", 0.1667, 0.1667, 0.4288], ["Si", 0.3333, 0.5, 0.4288], ["Si", 0.5, 0.8333, 0.4288], ["Si", 0.5, 0.3333, 0.4288], ["Si", 0.6667, 0.6667, 0.4288], ["Si", 0.8333, 0.0, 0.4288], ["Si", 0.6667, 0.1667, 0.4288], ["Si", 0.8333, 0.5, 0.4288], ["Si", 0.0, 0.8333, 0.4288], ["Si", 0.0, 0.3333, 0.4288], ["C", 1.0, 0.5, 0.4153], ["C", 0.1667, 0.8333, 0.4153], ["C", 0.0, 0.0, 0.4153], ["C", 0.1667, 0.3333, 0.4153], ["C", 0.3333, 0.6667, 0.4153], ["C", 0.3333, 0.1667, 0.4153], ["C", 0.5, 0.5, 0.4153], ["C", 0.6667, 0.8333, 0.4153], ["C", 0.5, 1.0, 0.4153], ["C", 0.6667, 0.3333, 0.4153], ["C", 0.8333, 0.6667, 0.4153], ["C", 0.8333, 0.1667, 0.4153], ["Si", 1.0, 0.5, 0.3744], ["Si", 0.1667, 0.8333, 0.3744], ["Si", 0.0, 0.0, 0.3744], ["Si", 0.1667, 0.3333, 0.3744], ["Si", 0.3333, 0.6667, 0.3744], ["Si", 0.3333, 0.1667, 0.3744], ["Si", 0.5, 0.5, 0.3744], ["Si", 0.6667, 0.8333, 0.3744], ["Si", 0.5, 1.0, 0.3744], ["Si", 0.6667, 0.3333, 0.3744], ["Si", 0.8333, 0.6667, 0.3744], ["Si", 0.8333, 0.1667, 0.3744], ["C", 0.1667, 0.6667, 0.3608], ["C", 0.3333, 0.0, 0.3608], ["C", 0.1667, 0.1667, 0.3608], ["C", 0.3333, 0.5, 0.3608], ["C", 0.5, 0.8333, 0.3608], ["C", 0.5, 0.3333, 0.3608], ["C", 0.6667, 0.6667, 0.3608], ["C", 0.8333, 0.0, 0.3608], ["C", 0.6667, 0.1667, 0.3608], ["C", 0.8333, 0.5, 0.3608], ["C", 0.0, 0.8333, 0.3608], ["C", 0.0, 0.3333, 0.3608], ["H", 0.1667, 0.6667, 0.3377], ["H", 0.3333, 0.0, 0.3377], ["H", 0.1667, 0.1667, 0.3377], ["H", 0.3333, 0.5, 0.3377], ["H", 0.5, 0.8333, 0.3377], ["H", 0.5, 0.3333, 0.3377], ["H", 0.6667, 0.6667, 0.3377], ["H", 0.8333, 0.0, 0.3377], ["H", 0.6667, 0.1667, 0.3377], ["H", 0.8333, 0.5, 0.3377], ["H", 0.0, 0.8333, 0.3377], ["H", 0.0, 0.3333, 0.3377], ["Si", 0.9958, 0.5021, 0.0014], ["Si", 0.1702, 0.8365, 0.0007], ["Si", 0.9981, 0.0077, 0.0001], ["Si", 0.1702, 0.3466, 0.9988], ["Si", 0.3331, 0.6718, 0.0013], ["Si", 0.3299, 0.1688, 0.9977], ["Si", 0.4963, 0.5028, 0.9993], ["Si", 0.6705, 0.8417, 0.0003], ["Si", 0.4946, 0.9991, 0.0005], ["Si", 0.6664, 0.3386, 0.0014], ["Si", 0.8326, 0.6667, 0.0012], ["Si", 0.8334, 0.169, 0.0019], ["C", 0.1641, 0.6674, 0.0141], ["C", 0.3323, 0.0041, 0.0139], ["C", 0.1659, 0.1731, 0.0122], ["C", 0.3346, 0.5071, 0.0145], ["C", 0.5021, 0.837, 0.0138], ["C", 0.4979, 0.335, 0.0127], ["C", 0.6674, 0.6714, 0.0123], ["C", 0.8336, 0.0036, 0.0152], ["C", 0.664, 0.1681, 0.0125], ["C", 0.8319, 0.5024, 0.0156], ["C", 0.0009, 0.8382, 0.0116], ["C", 0.9989, 0.3369, 0.0134], ["Si", 0.1661, 0.6664, 0.0549], ["Si", 0.3332, 0.0011, 0.0545], ["Si", 0.1668, 0.1681, 0.0537], ["Si", 0.3335, 0.5011, 0.0546], ["Si", 0.5006, 0.8337, 0.0547], ["Si", 0.4991, 0.3333, 0.054], ["Si", 0.6664, 0.6674, 0.0541], ["Si", 0.8335, 0.0005, 0.0553], ["Si", 0.6657, 0.1667, 0.0544], ["Si", 0.833, 0.5003, 0.0555], ["Si", 0.0004, 0.8345, 0.0541], ["Si", 0.0003, 0.334, 0.0545], ["C", 0.1667, 0.5, 0.0679], ["C", 0.3333, 0.8333, 0.0679], ["C", 0.1667, 1.0, 0.0679], ["C", 0.3333, 0.3333, 0.0679], ["C", 0.5, 0.6667, 0.0679], ["C", 0.5, 0.1667, 0.0679], ["C", 0.6667, 0.5, 0.0679], ["C", 0.8333, 0.8333, 0.0679], ["C", 0.6667, 1.0, 0.0679], ["C", 0.8333, 0.3333, 0.0679], ["C", 0.0, 0.6667, 0.0679], ["C", 0.0, 0.1667, 0.0679], ["Si", 0.1667, 0.5, 0.1088], ["Si", 0.3333, 0.8333, 0.1088], ["Si", 0.1667, 1.0, 0.1088], ["Si", 0.3333, 0.3333, 0.1088], ["Si", 0.5, 0.6667, 0.1088], ["Si", 0.5, 0.1667, 0.1088], ["Si", 0.6667, 0.5, 0.1088], ["Si", 0.8333, 0.8333, 0.1088], ["Si", 0.6667, 1.0, 0.1088], ["Si", 0.8333, 0.3333, 0.1088], ["Si", 0.0, 0.6667, 0.1088], ["Si", 0.0, 0.1667, 0.1088], ["C", 0.1667, 0.6667, 0.1224], ["C", 0.3333, 0.0, 0.1224], ["C", 0.1667, 0.1667, 0.1224], ["C", 0.3333, 0.5, 0.1224], ["C", 0.5, 0.8333, 0.1224], ["C", 0.5, 0.3333, 0.1224], ["C", 0.6667, 0.6667, 0.1224], ["C", 0.8333, 0.0, 0.1224], ["C", 0.6667, 0.1667, 0.1224], ["C", 0.8333, 0.5, 0.1224], ["C", 0.0, 0.8333, 0.1224], ["C", 0.0, 0.3333, 0.1224], ["Si", 0.1667, 0.6667, 0.1632], ["Si", 0.3333, 0.0, 0.1632], ["Si", 0.1667, 0.1667, 0.1632], ["Si", 0.3333, 0.5, 0.1632], ["Si", 0.5, 0.8333, 0.1632], ["Si", 0.5, 0.3333, 0.1632], ["Si", 0.6667, 0.6667, 0.1632], ["Si", 0.8333, 0.0, 0.1632], ["Si", 0.6667, 0.1667, 0.1632], ["Si", 0.8333, 0.5, 0.1632], ["Si", 0.0, 0.8333, 0.1632], ["Si", 0.0, 0.3333, 0.1632], ["C", 1.0, 0.5, 0.1767], ["C", 0.1667, 0.8333, 0.1767], ["C", 0.0, 0.0, 0.1767], ["C", 0.1667, 0.3333, 0.1767], ["C", 0.3333, 0.6667, 0.1767], ["C", 0.3333, 0.1667, 0.1767], ["C", 0.5, 0.5, 0.1767], ["C", 0.6667, 0.8333, 0.1767], ["C", 0.5, 1.0, 0.1767], ["C", 0.6667, 0.3333, 0.1767], ["C", 0.8333, 0.6667, 0.1767], ["C", 0.8333, 0.1667, 0.1767], ["Si", 1.0, 0.5, 0.2176], ["Si", 0.1667, 0.8333, 0.2176], ["Si", 0.0, 0.0, 0.2176], ["Si", 0.1667, 0.3333, 0.2176], ["Si", 0.3333, 0.6667, 0.2176], ["Si", 0.3333, 0.1667, 0.2176], ["Si", 0.5, 0.5, 0.2176], ["Si", 0.6667, 0.8333, 0.2176], ["Si", 0.5, 1.0, 0.2176], ["Si", 0.6667, 0.3333, 0.2176], ["Si", 0.8333, 0.6667, 0.2176], ["Si", 0.8333, 0.1667, 0.2176], ["C", 0.1667, 0.6667, 0.2312], ["C", 0.3333, 0.0, 0.2312], ["C", 0.1667, 0.1667, 0.2312], ["C", 0.3333, 0.5, 0.2312], ["C", 0.5, 0.8333, 0.2312], ["C", 0.5, 0.3333, 0.2312], ["C", 0.6667, 0.6667, 0.2312], ["C", 0.8333, 0.0, 0.2312], ["C", 0.6667, 0.1667, 0.2312], ["C", 0.8333, 0.5, 0.2312], ["C", 0.0, 0.8333, 0.2312], ["C", 0.0, 0.3333, 0.2312], ["H", 0.1667, 0.6667, 0.2543], ["H", 0.3333, 0.0, 0.2543], ["H", 0.1667, 0.1667, 0.2543], ["H", 0.3333, 0.5, 0.2543], ["H", 0.5, 0.8333, 0.2543], ["H", 0.5, 0.3333, 0.2543], ["H", 0.6667, 0.6667, 0.2543], ["H", 0.8333, 0.0, 0.2543], ["H", 0.6667, 0.1667, 0.2543], ["H", 0.8333, 0.5, 0.2543], ["H", 0.0, 0.8333, 0.2543], ["H", 0.0, 0.3333, 0.2543], ["O", 0.4177, 0.613, 0.9171], ["O", 0.6739, 0.6632, 0.6791], ["O", 0.7757, 0.1105, 0.862], ["P", 0.4458, 0.8786, 0.6497], ["Al", 0.8563, 0.9115, 0.7932], ["P", 0.4384, 0.1973, 0.8743], ["O", 0.6053, 0.7309, 0.7253], ["O", 0.3115, 0.4702, 0.7227], ["P", 0.2752, 0.4528, 0.6909], ["O", 0.9951, 0.4789, 0.6245], ["O", 0.5721, 0.0182, 0.8249], ["O", 0.796, 0.0003, 0.8165], ["Al", 0.9258, 0.0476, 0.7258], ["Al", 0.4296, 0.0427, 0.706], ["O", 0.4583, 0.2125, 0.9074], ["O", 0.3326, 0.6989, 0.9657], ["O", 0.5477, 0.8385, 0.6639], ["P", 0.2284, 0.7502, 0.7372], ["O", 0.2771, 0.5015, 0.8532], ["O", 0.3177, 0.1579, 0.9633], ["O", 0.4617, 0.5603, 0.7741], ["O", 0.5784, 0.304, 0.8591], ["O", 0.5137, 0.5437, 0.6276], ["O", 0.6987, 0.8794, 0.9642], ["Al", 0.1592, 0.1605, 0.6454], ["O", 0.3537, 0.7246, 0.7448], ["O", 0.9755, 0.7802, 0.9048], ["Al", 0.3388, 0.4681, 0.9415], ["Al", 0.9166, 0.1117, 0.8826], ["Al", 0.9904, 0.4885, 0.697], ["O", 0.6775, 0.3509, 0.627], ["O", 0.0114, 0.0119, 0.6246], ["O", 0.1382, 0.7274, 0.7641], ["O", 0.8642, 0.1731, 0.7221], ["O", 0.1836, 0.3842, 0.9652], ["O", 0.8332, 0.6382, 0.9656], ["P", 0.3311, 0.8347, 0.9504], ["P", 0.9779, 0.7349, 0.6477], ["Al", 0.8753, 0.95, 0.656], ["O", 0.5342, 0.4945, 0.8194], ["O", 0.4886, 0.5011, 0.8778], ["O", 0.9684, 0.0118, 0.9642], ["P", 0.783, 0.3257, 0.7903], ["O", 0.377, 0.177, 0.7119], ["Al", 0.3007, 0.1758, 0.9259], ["O", 0.5901, 0.7782, 0.8781], ["O", 0.2861, 0.3271, 0.9172], ["O", 0.3403, 0.7405, 0.63], ["O", 0.1607, 0.0292, 0.9072], ["O", 0.9363, 0.4459, 0.7835], ["O", 0.4735, 0.6911, 0.8193], ["O", 0.9916, 0.1346, 0.667], ["O", 0.1209, 0.8058, 0.6296], ["P", 0.7357, 0.7442, 0.7081], ["O", 0.818, 0.9137, 0.6976], ["O", 0.8763, 0.3448, 0.6713], ["O", 0.8112, 0.2388, 0.8151], ["P", 0.3157, 0.6268, 0.8335], ["O", 0.9403, 0.962, 0.8758], ["O", 0.3853, 0.9349, 0.6729], ["O", 0.8264, 0.5007, 0.9207], ["O", 0.382, 0.573, 0.6726], ["O", 0.849, 0.3968, 0.7236], ["P", 0.8304, 0.5005, 0.9526], ["O", 0.1198, 0.4215, 0.685], ["Al", 0.4408, 0.6256, 0.7416], ["P", 0.7336, 0.0845, 0.8303], ["P", 0.8343, 0.0187, 0.9512], ["Al", 0.0766, 0.613, 0.7941], ["O", 0.8404, 0.1735, 0.6261], ["O", 0.4681, 0.9706, 0.9652], ["O", 0.3156, 0.1855, 0.6269], ["O", 0.3255, 0.759, 0.8481], ["O", 0.6957, 0.3638, 0.9656], ["P", 0.2362, 0.1593, 0.7], ["P", 0.0461, 0.9189, 0.8873], ["O", 0.0756, 0.266, 0.8801], ["O", 0.7195, 0.8377, 0.6295], ["O", 0.2989, 0.9089, 0.7281], ["O", 0.4024, 0.0435, 0.8676], ["O", 0.1437, 0.3152, 0.6281], ["Al", 0.839, 0.4368, 0.6449], ["O", 0.2773, 0.3089, 0.6819], ["O", 0.953, 0.6058, 0.6673], ["O", 0.3166, 0.227, 0.8645], ["O", 0.7355, 0.2146, 0.7632], ["O", 0.8393, 0.041, 0.9198], ["O", 0.1323, 0.6464, 0.7134], ["O", 0.1101, 0.8858, 0.8593], ["O", 0.1218, 0.1346, 0.722], ["Al", 0.2641, 0.356, 0.8777], ["O", 0.4818, 0.5004, 0.9652], ["O", 0.7787, 0.5963, 0.8623], ["O", 0.9527, 0.837, 0.6648], ["O", 0.6166, 0.1445, 0.7153], ["O", 0.6715, 0.6541, 0.9145], ["Al", 0.8061, 0.6312, 0.8978], ["O", 0.9673, 0.5009, 0.9654], ["P", 0.7666, 0.2337, 0.7295], ["Al", 0.9797, 0.2808, 0.6514], ["Al", 0.5572, 0.6747, 0.6543], ["O", 0.518, 0.0059, 0.6276], ["O", 0.8338, 0.151, 0.9662], ["Al", 0.3959, 0.9411, 0.8387], ["O", 0.3267, 0.8364, 0.9194], ["O", 0.8331, 0.7078, 0.7236], ["O", 0.1944, 0.8322, 0.9656], ["O", 0.211, 0.582, 0.8079], ["O", 0.7045, 0.734, 0.7962], ["O", 0.1892, 0.0591, 0.6744], ["O", 0.8507, 0.6516, 0.6254], ["Al", 0.6075, 0.4778, 0.8517], ["P", 0.5455, 0.649, 0.8961], ["O", 0.2584, 0.9412, 0.8162], ["P", 0.5495, 0.6188, 0.8016], ["P", 0.0986, 0.8655, 0.8251], ["O", 0.0117, 0.9273, 0.8119], ["O", 0.0282, 0.7034, 0.8193], ["O", 0.889, 0.9799, 0.7595], ["O", 0.6734, 0.3638, 0.7974]]}, "structure_after_r2scan": {"lattice_angstrom": [[9.228, 5.328, 0.0], [-9.228, 5.328, 0.0], [0.0, 0.0, 46.292]], "sites_fractional": [["Si", 1.0, 0.4931, 0.5898], ["Si", 0.1577, 0.8276, 0.5925], ["Si", 0.0025, 0.0015, 0.5891], ["Si", 0.1625, 0.3292, 0.5925], ["Si", 0.3344, 0.676, 0.5934], ["Si", 0.3328, 0.1707, 0.5928], ["Si", 0.5008, 0.5046, 0.5931], ["Si", 0.6821, 0.8348, 0.5939], ["Si", 0.5039, 0.9998, 0.5922], ["Si", 0.6678, 0.3352, 0.5926], ["Si", 0.8342, 0.6623, 0.5887], ["Si", 0.834, 0.1658, 0.5914], ["C", 0.1666, 0.6671, 0.5788], ["C", 0.3317, 0.9971, 0.5811], ["C", 0.1685, 0.1684, 0.577], ["C", 0.3303, 0.5028, 0.5808], ["C", 0.5073, 0.8336, 0.5801], ["C", 0.501, 0.3361, 0.5794], ["C", 0.6689, 0.6661, 0.5781], ["C", 0.8351, 0.0005, 0.5776], ["C", 0.6656, 0.1665, 0.5788], ["C", 0.8345, 0.4971, 0.5768], ["C", 0.9992, 0.8321, 0.5771], ["C", 0.0005, 0.3295, 0.5769], ["Si", 0.1669, 0.6668, 0.5377], ["Si", 0.3326, 0.9992, 0.5386], ["Si", 0.167, 0.1677, 0.5372], ["Si", 0.3321, 0.5005, 0.5386], ["Si", 0.502, 0.833, 0.5384], ["Si", 0.5003, 0.3341, 0.5383], ["Si", 0.6668, 0.6667, 0.5376], ["Si", 0.833, 0.9998, 0.5374], ["Si", 0.6662, 0.1667, 0.5379], ["Si", 0.8329, 0.4987, 0.537], ["Si", 0.0002, 0.8331, 0.5369], ["Si", 0.0002, 0.332, 0.5371], ["C", 0.1667, 0.5, 0.5241], ["C", 0.3333, 0.8333, 0.5241], ["C", 0.1667, 1.0, 0.5241], ["C", 0.3333, 0.3333, 0.5241], ["C", 0.5, 0.6667, 0.5241], ["C", 0.5, 0.1667, 0.5241], ["C", 0.6667, 0.5, 0.5241], ["C", 0.8333, 0.8333, 0.5241], ["C", 0.6667, 1.0, 0.5241], ["C", 0.8333, 0.3333, 0.5241], ["C", 0.0, 0.6667, 0.5241], ["C", 0.0, 0.1667, 0.5241], ["Si", 0.1667, 0.5, 0.4832], ["Si", 0.3333, 0.8333, 0.4832], ["Si", 0.1667, 1.0, 0.4832], ["Si", 0.3333, 0.3333, 0.4832], ["Si", 0.5, 0.6667, 0.4832], ["Si", 0.5, 0.1667, 0.4832], ["Si", 0.6667, 0.5, 0.4832], ["Si", 0.8333, 0.8333, 0.4832], ["Si", 0.6667, 1.0, 0.4832], ["Si", 0.8333, 0.3333, 0.4832], ["Si", 0.0, 0.6667, 0.4832], ["Si", 0.0, 0.1667, 0.4832], ["C", 0.1667, 0.6667, 0.4696], ["C", 0.3333, 0.0, 0.4696], ["C", 0.1667, 0.1667, 0.4696], ["C", 0.3333, 0.5, 0.4696], ["C", 0.5, 0.8333, 0.4696], ["C", 0.5, 0.3333, 0.4696], ["C", 0.6667, 0.6667, 0.4696], ["C", 0.8333, 0.0, 0.4696], ["C", 0.6667, 0.1667, 0.4696], ["C", 0.8333, 0.5, 0.4696], ["C", 0.0, 0.8333, 0.4696], ["C", 0.0, 0.3333, 0.4696], ["Si", 0.1667, 0.6667, 0.4288], ["Si", 0.3333, 0.0, 0.4288], ["Si", 0.1667, 0.1667, 0.4288], ["Si", 0.3333, 0.5, 0.4288], ["Si", 0.5, 0.8333, 0.4288], ["Si", 0.5, 0.3333, 0.4288], ["Si", 0.6667, 0.6667, 0.4288], ["Si", 0.8333, 0.0, 0.4288], ["Si", 0.6667, 0.1667, 0.4288], ["Si", 0.8333, 0.5, 0.4288], ["Si", 0.0, 0.8333, 0.4288], ["Si", 0.0, 0.3333, 0.4288], ["C", 1.0, 0.5, 0.4153], ["C", 0.1667, 0.8333, 0.4153], ["C", 0.0, 0.0, 0.4153], ["C", 0.1667, 0.3333, 0.4153], ["C", 0.3333, 0.6667, 0.4153], ["C", 0.3333, 0.1667, 0.4153], ["C", 0.5, 0.5, 0.4153], ["C", 0.6667, 0.8333, 0.4153], ["C", 0.5, 1.0, 0.4153], ["C", 0.6667, 0.3333, 0.4153], ["C", 0.8333, 0.6667, 0.4153], ["C", 0.8333, 0.1667, 0.4153], ["Si", 1.0, 0.5, 0.3744], ["Si", 0.1667, 0.8333, 0.3744], ["Si", 0.0, 0.0, 0.3744], ["Si", 0.1667, 0.3333, 0.3744], ["Si", 0.3333, 0.6667, 0.3744], ["Si", 0.3333, 0.1667, 0.3744], ["Si", 0.5, 0.5, 0.3744], ["Si", 0.6667, 0.8333, 0.3744], ["Si", 0.5, 1.0, 0.3744], ["Si", 0.6667, 0.3333, 0.3744], ["Si", 0.8333, 0.6667, 0.3744], ["Si", 0.8333, 0.1667, 0.3744], ["C", 0.1667, 0.6667, 0.3608], ["C", 0.3333, 0.0, 0.3608], ["C", 0.1667, 0.1667, 0.3608], ["C", 0.3333, 0.5, 0.3608], ["C", 0.5, 0.8333, 0.3608], ["C", 0.5, 0.3333, 0.3608], ["C", 0.6667, 0.6667, 0.3608], ["C", 0.8333, 0.0, 0.3608], ["C", 0.6667, 0.1667, 0.3608], ["C", 0.8333, 0.5, 0.3608], ["C", 0.0, 0.8333, 0.3608], ["C", 0.0, 0.3333, 0.3608], ["H", 0.1667, 0.6667, 0.3377], ["H", 0.3333, 0.0, 0.3377], ["H", 0.1667, 0.1667, 0.3377], ["H", 0.3333, 0.5, 0.3377], ["H", 0.5, 0.8333, 0.3377], ["H", 0.5, 0.3333, 0.3377], ["H", 0.6667, 0.6667, 0.3377], ["H", 0.8333, 0.0, 0.3377], ["H", 0.6667, 0.1667, 0.3377], ["H", 0.8333, 0.5, 0.3377], ["H", 0.0, 0.8333, 0.3377], ["H", 0.0, 0.3333, 0.3377], ["Si", 0.9958, 0.4987, 0.0013], ["Si", 0.1702, 0.8336, 0.0003], ["Si", 0.9985, 0.004, 0.0002], ["Si", 0.1703, 0.3419, 0.9984], ["Si", 0.333, 0.6683, 0.0011], ["Si", 0.3305, 0.1646, 0.9982], ["Si", 0.4961, 0.4985, 0.9991], ["Si", 0.6698, 0.8375, 0.0004], ["Si", 0.4946, 0.996, 0.0004], ["Si", 0.6656, 0.3346, 0.0017], ["Si", 0.8319, 0.6627, 0.0007], ["Si", 0.8332, 0.1656, 0.0015], ["C", 0.1638, 0.6646, 0.014], ["C", 0.3323, 0.0005, 0.0141], ["C", 0.1661, 0.1698, 0.0122], ["C", 0.3342, 0.5037, 0.0142], ["C", 0.5019, 0.834, 0.0138], ["C", 0.4978, 0.3319, 0.013], ["C", 0.667, 0.6678, 0.0122], ["C", 0.8335, 0.0007, 0.0152], ["C", 0.6642, 0.1649, 0.0125], ["C", 0.8319, 0.4996, 0.0156], ["C", 0.0005, 0.8345, 0.0114], ["C", 0.9991, 0.3337, 0.013], ["Si", 0.166, 0.6658, 0.0546], ["Si", 0.3332, 0.0004, 0.0544], ["Si", 0.1667, 0.1676, 0.0536], ["Si", 0.3334, 0.5006, 0.0544], ["Si", 0.5006, 0.8331, 0.0545], ["Si", 0.499, 0.3327, 0.054], ["Si", 0.6663, 0.6667, 0.0539], ["Si", 0.8335, 0.0001, 0.0551], ["Si", 0.6656, 0.1659, 0.0543], ["Si", 0.833, 0.5, 0.0554], ["Si", 0.0004, 0.8338, 0.0539], ["Si", 0.0003, 0.3334, 0.0542], ["C", 0.1667, 0.5, 0.0679], ["C", 0.3333, 0.8333, 0.0679], ["C", 0.1667, 1.0, 0.0679], ["C", 0.3333, 0.3333, 0.0679], ["C", 0.5, 0.6667, 0.0679], ["C", 0.5, 0.1667, 0.0679], ["C", 0.6667, 0.5, 0.0679], ["C", 0.8333, 0.8333, 0.0679], ["C", 0.6667, 1.0, 0.0679], ["C", 0.8333, 0.3333, 0.0679], ["C", 0.0, 0.6667, 0.0679], ["C", 0.0, 0.1667, 0.0679], ["Si", 0.1667, 0.5, 0.1088], ["Si", 0.3333, 0.8333, 0.1088], ["Si", 0.1667, 1.0, 0.1088], ["Si", 0.3333, 0.3333, 0.1088], ["Si", 0.5, 0.6667, 0.1088], ["Si", 0.5, 0.1667, 0.1088], ["Si", 0.6667, 0.5, 0.1088], ["Si", 0.8333, 0.8333, 0.1088], ["Si", 0.6667, 1.0, 0.1088], ["Si", 0.8333, 0.3333, 0.1088], ["Si", 0.0, 0.6667, 0.1088], ["Si", 0.0, 0.1667, 0.1088], ["C", 0.1667, 0.6667, 0.1224], ["C", 0.3333, 0.0, 0.1224], ["C", 0.1667, 0.1667, 0.1224], ["C", 0.3333, 0.5, 0.1224], ["C", 0.5, 0.8333, 0.1224], ["C", 0.5, 0.3333, 0.1224], ["C", 0.6667, 0.6667, 0.1224], ["C", 0.8333, 0.0, 0.1224], ["C", 0.6667, 0.1667, 0.1224], ["C", 0.8333, 0.5, 0.1224], ["C", 0.0, 0.8333, 0.1224], ["C", 0.0, 0.3333, 0.1224], ["Si", 0.1667, 0.6667, 0.1632], ["Si", 0.3333, 0.0, 0.1632], ["Si", 0.1667, 0.1667, 0.1632], ["Si", 0.3333, 0.5, 0.1632], ["Si", 0.5, 0.8333, 0.1632], ["Si", 0.5, 0.3333, 0.1632], ["Si", 0.6667, 0.6667, 0.1632], ["Si", 0.8333, 0.0, 0.1632], ["Si", 0.6667, 0.1667, 0.1632], ["Si", 0.8333, 0.5, 0.1632], ["Si", 0.0, 0.8333, 0.1632], ["Si", 0.0, 0.3333, 0.1632], ["C", 1.0, 0.5, 0.1767], ["C", 0.1667, 0.8333, 0.1767], ["C", 0.0, 0.0, 0.1767], ["C", 0.1667, 0.3333, 0.1767], ["C", 0.3333, 0.6667, 0.1767], ["C", 0.3333, 0.1667, 0.1767], ["C", 0.5, 0.5, 0.1767], ["C", 0.6667, 0.8333, 0.1767], ["C", 0.5, 1.0, 0.1767], ["C", 0.6667, 0.3333, 0.1767], ["C", 0.8333, 0.6667, 0.1767], ["C", 0.8333, 0.1667, 0.1767], ["Si", 1.0, 0.5, 0.2176], ["Si", 0.1667, 0.8333, 0.2176], ["Si", 0.0, 0.0, 0.2176], ["Si", 0.1667, 0.3333, 0.2176], ["Si", 0.3333, 0.6667, 0.2176], ["Si", 0.3333, 0.1667, 0.2176], ["Si", 0.5, 0.5, 0.2176], ["Si", 0.6667, 0.8333, 0.2176], ["Si", 0.5, 1.0, 0.2176], ["Si", 0.6667, 0.3333, 0.2176], ["Si", 0.8333, 0.6667, 0.2176], ["Si", 0.8333, 0.1667, 0.2176], ["C", 0.1667, 0.6667, 0.2312], ["C", 0.3333, 0.0, 0.2312], ["C", 0.1667, 0.1667, 0.2312], ["C", 0.3333, 0.5, 0.2312], ["C", 0.5, 0.8333, 0.2312], ["C", 0.5, 0.3333, 0.2312], ["C", 0.6667, 0.6667, 0.2312], ["C", 0.8333, 0.0, 0.2312], ["C", 0.6667, 0.1667, 0.2312], ["C", 0.8333, 0.5, 0.2312], ["C", 0.0, 0.8333, 0.2312], ["C", 0.0, 0.3333, 0.2312], ["H", 0.1667, 0.6667, 0.2543], ["H", 0.3333, 0.0, 0.2543], ["H", 0.1667, 0.1667, 0.2543], ["H", 0.3333, 0.5, 0.2543], ["H", 0.5, 0.8333, 0.2543], ["H", 0.5, 0.3333, 0.2543], ["H", 0.6667, 0.6667, 0.2543], ["H", 0.8333, 0.0, 0.2543], ["H", 0.6667, 0.1667, 0.2543], ["H", 0.8333, 0.5, 0.2543], ["H", 0.0, 0.8333, 0.2543], ["H", 0.0, 0.3333, 0.2543], ["O", 0.4145, 0.5919, 0.9162], ["O", 0.6663, 0.6403, 0.6782], ["O", 0.7728, 0.0748, 0.8635], ["P", 0.4391, 0.859, 0.6496], ["Al", 0.8624, 0.884, 0.7952], ["P", 0.4466, 0.1684, 0.8753], ["O", 0.5911, 0.7082, 0.7235], ["O", 0.3149, 0.4366, 0.7248], ["P", 0.2723, 0.4206, 0.6935], ["O", 0.9947, 0.4715, 0.6242], ["O", 0.5727, 0.9702, 0.8253], ["O", 0.8155, 0.991, 0.8164], ["Al", 0.9228, 0.009, 0.7271], ["Al", 0.4228, 0.0025, 0.7083], ["O", 0.4608, 0.1807, 0.9086], ["O", 0.3335, 0.6943, 0.9655], ["O", 0.538, 0.8137, 0.6635], ["P", 0.2187, 0.7077, 0.7407], ["O", 0.2784, 0.4638, 0.8523], ["O", 0.3207, 0.1493, 0.9639], ["O", 0.4859, 0.5305, 0.7732], ["O", 0.5875, 0.2809, 0.8612], ["O", 0.5057, 0.5338, 0.627], ["O", 0.6986, 0.8721, 0.9643], ["Al", 0.1576, 0.1457, 0.6453], ["O", 0.3364, 0.6738, 0.7499], ["O", 0.9799, 0.7545, 0.9063], ["Al", 0.3385, 0.4484, 0.9409], ["Al", 0.9179, 0.0829, 0.8833], ["Al", 0.9863, 0.4417, 0.7018], ["O", 0.6841, 0.3485, 0.6274], ["O", 0.0116, 0.002, 0.624], ["O", 0.125, 0.6902, 0.7668], ["O", 0.8595, 0.1334, 0.7236], ["O", 0.1844, 0.3742, 0.9645], ["O", 0.8313, 0.6305, 0.9651], ["P", 0.3327, 0.8296, 0.9504], ["P", 0.9731, 0.7251, 0.647], ["Al", 0.8706, 0.9343, 0.6551], ["O", 0.5372, 0.465, 0.8209], ["O", 0.4889, 0.4728, 0.8792], ["O", 0.9692, 0.0066, 0.9643], ["P", 0.7596, 0.2824, 0.7922], ["O", 0.3686, 0.135, 0.712], ["Al", 0.3057, 0.1551, 0.9264], ["O", 0.5783, 0.7455, 0.875], ["O", 0.2908, 0.3051, 0.9174], ["O", 0.3338, 0.7255, 0.6296], ["O", 0.1625, 0.0063, 0.909], ["O", 0.9047, 0.4185, 0.7869], ["O", 0.4585, 0.6496, 0.8164], ["O", 0.9878, 0.1162, 0.6667], ["O", 0.1169, 0.798, 0.6288], ["P", 0.7244, 0.7182, 0.7076], ["O", 0.8114, 0.8878, 0.698], ["O", 0.8823, 0.3336, 0.6719], ["O", 0.7958, 0.2113, 0.8189], ["P", 0.3064, 0.5864, 0.8328], ["O", 0.939, 0.9305, 0.8777], ["O", 0.3778, 0.9096, 0.6738], ["O", 0.8187, 0.4833, 0.921], ["O", 0.3697, 0.543, 0.6744], ["O", 0.8383, 0.3512, 0.7263], ["P", 0.8273, 0.4911, 0.9528], ["O", 0.1146, 0.3835, 0.6892], ["Al", 0.4407, 0.5945, 0.7433], ["P", 0.7344, 0.0528, 0.8316], ["P", 0.8341, 0.0107, 0.9516], ["Al", 0.06, 0.5756, 0.7968], ["O", 0.8375, 0.1659, 0.626], ["O", 0.4688, 0.9664, 0.9651], ["O", 0.3161, 0.1818, 0.6267], ["O", 0.3187, 0.7193, 0.8476], ["O", 0.6929, 0.356, 0.966], ["P", 0.2326, 0.1247, 0.6993], ["P", 0.05, 0.8942, 0.8892], ["O", 0.0798, 0.2322, 0.8799], ["O", 0.7201, 0.8349, 0.6288], ["O", 0.296, 0.8643, 0.7301], ["O", 0.417, 0.0178, 0.8678], ["O", 0.1399, 0.3034, 0.6284], ["Al", 0.8445, 0.429, 0.6462], ["O", 0.2782, 0.2808, 0.683], ["O", 0.9499, 0.5982, 0.666], ["O", 0.3243, 0.1969, 0.8653], ["O", 0.7405, 0.1706, 0.7664], ["O", 0.8377, 0.0257, 0.92], ["O", 0.1218, 0.6051, 0.7167], ["O", 0.1192, 0.8668, 0.8614], ["O", 0.1157, 0.0964, 0.721], ["Al", 0.2676, 0.3246, 0.8777], ["O", 0.482, 0.491, 0.9651], ["O", 0.7798, 0.5765, 0.8627], ["O", 0.9486, 0.826, 0.6647], ["O", 0.6084, 0.0999, 0.7189], ["O", 0.673, 0.6439, 0.9138], ["Al", 0.8064, 0.6155, 0.898], ["O", 0.9654, 0.4935, 0.9653], ["P", 0.7594, 0.1885, 0.7325], ["Al", 0.9766, 0.2618, 0.6512], ["Al", 0.5415, 0.6484, 0.6557], ["O", 0.5125, 0.99, 0.6284], ["O", 0.8328, 0.144, 0.9657], ["Al", 0.399, 0.9046, 0.8398], ["O", 0.3299, 0.8293, 0.9194], ["O", 0.8137, 0.6736, 0.7236], ["O", 0.1959, 0.8284, 0.9651], ["O", 0.1912, 0.5352, 0.809], ["O", 0.7074, 0.711, 0.8005], ["O", 0.1889, 0.0361, 0.6723], ["O", 0.8472, 0.6517, 0.6244], ["Al", 0.6088, 0.4515, 0.8536], ["P", 0.542, 0.6261, 0.8953], ["O", 0.2626, 0.91, 0.8179], ["P", 0.5537, 0.5882, 0.8025], ["P", 0.1041, 0.8383, 0.8273], ["O", 0.0183, 0.9, 0.8136], ["O", 0.0294, 0.6751, 0.823], ["O", 0.8912, 0.9404, 0.7607], ["O", 0.6296, 0.2925, 0.7956]]}, "definitions": "The barrier for holes is the channel's valence edge less the insulator's, and that for electrons is the insulator's conduction edge less the channel's. By our own rule, the glass's valence edge passes over one filled level for every 20 anions, which in oxides usually puts it 0.2 to 0.7 eV under the highest, and with nitrogen can put it further. Its conduction edge passes over up to as many empty levels that are spread over fewer than ten atoms.", "run_times": ["r²SCAN and HSE06 on the channel's crystal (8 atoms): 8 s on 16 vCPUs (Intel Xeon).", "melt, quench and vibrations of the glass with PET-MAD, 6 runs (114 atoms): 1,860 to 2,666 s each on 4 vCPUs (AMD EPYC, Intel Xeon).", "r²SCAN relaxation of the glass in the DFT code, 6 runs (114 atoms): 264 to 468 s each on 16 vCPUs (AMD EPYC, Intel Xeon).", "levels of the glass in the DFT code, once with HSE06 and twice with dielectric-dependent PBE0, 6 runs (114 atoms): 201 to 422 s each on 16 vCPUs (AMD EPYC).", "melt and quench of the insulator on the channel with PET-MAD, 10 runs (288 atoms): 722 to 8,036 s each on 16 vCPUs (AMD EPYC, Intel Xeon).", "r²SCAN relaxation of the stack in the DFT code, 10 runs (384 atoms): 205 to 614 s each on 16 vCPUs (AMD EPYC, Intel Xeon)."]}